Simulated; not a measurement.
{"title": "Li dissolved in β-Ta", "series": ["Guests in β-Ta, between the sites", "Guests in β-Ta, on the host's site", "Li in elemental metals, between the sites", "Li in elemental metals, on the host's site"], "method": "Plane-wave PAW DFT in our DFT code, in a neutral periodic cell of the ideal crystal, of fixed size, at 0 K, with no zero-point energy or spin–orbit coupling. The learned potential PET-OMat-S 1.0 proposed starting structures, and gives none of the values. r²SCAN relaxed them with quicker settings: a 2×2×2 k-mesh, a smearing of 0.2 eV, coarser grids, larger cores for a host's late metals, and plane waves that fade out around 390 eV. r²SCAN's energies are single points at those structures, on a 5×5×5 mesh (interpolated from a coarser one) with that cutoff at 390 eV and a search for lower electronic and magnetic states, and are extrapolated from a smearing of 0.1 eV to none. PBEsol, RPBE and optB86b-vdW gave single points on the coarse mesh, with spin only where r²SCAN has moments and with those structures stretched to each one's own lattice, and take r²SCAN's correction for the mesh. Tantalum has 13 valence electrons.", "definitions": "A solution energy is that of putting one guest atom in the crystal, and is positive where that costs energy. The guest comes from body-centred cubic Li. A removed host atom joins the host. A relaxation volume is by how much the defect would swell the crystal at a fixed shape (which the bulk modulus also assumes), from the cell's pressure. The strain energy is roughly what that swelling would take off the solution energy, and hasn't been taken off. A route's highest saddle includes the making of any vacancy, and so is its activation energy in equilibrium, along its easiest direction. Routes and sites that aren't listed aren't compared, and may be lower.", "known_errors": "These solution energies haven't been checked against measurements. Fast diffusers' activation energies in Ti and Zr were on average 24% off the measured ones. That misses our mark for the values. In tests, a final mesh 1.6 times as dense moved 9 solution energies by 0.03 eV on average (0.9% of their size, and 0.06 eV at most). Cells of twice the size moved 15 solution energies by 0.05 eV on average (1.4% of their size, and 0.19 eV at most). VASP in our DFT code's place moved 9 solution energies by 0.01 eV on average (0.3% of their size, and 0.03 eV at most).", "host": {"name": "β-Ta", "structure": "σ type (the β phase)", "space_group": "P4_2/mnm (136)", "r²SCAN lattice constants, Å": [10.209, 10.209, 5.304], "r²SCAN bulk modulus, GPa": 203, "supercell": "120 sites, at least 14.44 Å from their images"}, "sites": {"on the Ta site": {"solution energy, eV": {"r²SCAN": 1.64, "PBEsol": 1.49, "RPBE": 1.5, "optB86b-vdW": 1.47}, "agreement": "r²SCAN, PBEsol, RPBE and optB86b-vdW put it from 1.47 to 1.64 eV, a spread of 10% of r²SCAN's value.", "in r²SCAN": {"guest's nearest atoms' distances, Å": {"Ta": [2.68, 2.74, 2.81, 2.83, 2.83, 2.86, 2.99, 2.99, 3.01, 3.01, 3.19, 3.2]}, "guest's Bader charge, e": 0.81, "guest's Bader volume, Å³": 3.0, "guest's moment, μB": 0.0, "relaxation volume, Å³": -5.7, "those distances in the perfect crystal, Å": {"Ta": [2.75, 2.79, 2.86, 2.89, 2.9, 2.9, 2.95, 2.95, 2.98, 2.98, 3.12, 3.12]}, "guest's distance from the site, Å": 0.03, "largest move of a host atom, Å": 0.1, "strain energy of the fixed cell, eV": 0.01, "atoms around the guest (x y z from it, Å)": "Ta 0.68 -2.60 0.00; Ta -1.94 -1.94 0.00; Ta -0.61 2.75 0.00; Ta 0.31 1.06 -2.60; Ta 0.31 1.06 2.60; Ta 1.97 2.07 0.00; Ta -2.63 0.61 -1.30; Ta -2.63 0.61 1.30; Ta 2.59 -0.82 -1.31; Ta 2.59 -0.82 1.31; Ta -0.40 -1.64 2.71; Ta -0.40 -1.65 -2.71", "each Wyckoff site's energy over the lowest, with the quicker settings, eV": [["2a", 0.36], ["4f", 1.21], ["8i", 0.42], ["8i", 0.0], ["8j", 0.47]]}}, "added, as an interstitial": {"solution energy, eV": {"r²SCAN": 3.05, "PBEsol": 3.02, "RPBE": 3.01, "optB86b-vdW": 2.99}, "agreement": "r²SCAN, PBEsol, RPBE and optB86b-vdW put it from 2.99 to 3.05 eV, a spread of 2% of r²SCAN's value.", "in r²SCAN": {"form": "The guest lies off the sites, 1.77 Å from the nearest.", "guest's nearest atoms' distances, Å": {"Ta": [2.25, 2.27, 2.27, 2.38, 2.72]}, "guest's Bader charge, e": 0.76, "guest's Bader volume, Å³": 2.6, "guest's moment, μB": 0.0, "relaxation volume, Å³": 10.5, "atoms around the guest (x y z from it, Å)": "Ta 1.32 1.33 -1.25; Ta 0.22 -2.24 0.28; Ta -2.24 0.22 0.28; Ta 1.21 1.22 1.64; Ta -0.87 -0.86 -2.43; Ta -0.85 -0.85 2.84; Ta 2.89 -1.19 0.25; Ta -1.19 2.89 0.25; Ta 1.77 -1.51 -2.38; Ta -1.51 1.77 -2.38", "strain energy of the fixed cell, eV": 0.03}}}, "compared": {"lowest of these sites": {"r²SCAN": "Ta site", "PBEsol": "Ta site", "RPBE": "Ta site", "optB86b-vdW": "Ta site"}, "each route's highest saddle over the guest on its lowest site, eV": {"as an interstitial": {"r²SCAN": 2.18, "PBEsol": 2.29, "RPBE": 2.21, "optB86b-vdW": 2.26}}}, "run_times": ["r²SCAN relaxation of the perfect supercell, in our DFT code (120 atoms): 214 s on 16 vCPUs (AMD EPYC).", "r²SCAN single points at the full cutoff, on the fine mesh with a search for lower electronic states, and on the coarse mesh, in our DFT code (120 atoms): 1,332 s on 16 vCPUs (Intel Xeon).", "single points in PBEsol, RPBE, optB86b-vdW, in our DFT code (120 atoms): 271 s on 8 vCPUs (AMD EPYC).", "relaxations of a reference crystal or molecule in each functional, in our DFT code, 6 runs (1 to 30 atoms): 5 to 141 s each on 8 vCPUs (AMD EPYC).", "a search for single sites' forms with the learned potential PET-OMat-S 1.0, which only proposes structures (120 atoms): 292 s on 4 vCPUs (AMD EPYC).", "r²SCAN relaxations of one site, in our DFT code (120 atoms): 1,372 s on 8 vCPUs (Intel Xeon 6975P-C).", "r²SCAN single points at the full cutoff, on the fine mesh with a search for lower electronic states, and on the coarse mesh, in our DFT code, 5 runs (120 to 121 atoms): 40 to 47 s each on one H100.", "single points in PBEsol, RPBE, optB86b-vdW, in our DFT code, 2 runs (120 to 121 atoms): 11 to 27 s each on one H100.", "a search for forms and paths with the learned potential PET-OMat-S 1.0, which only proposes structures (121 atoms): 572 s on 8 vCPUs (Intel Xeon).", "a stretch of the search for the lowest path, which is many r²SCAN relaxations and elastic bands, in our DFT code (121 atoms): 265 s on one H100."]}